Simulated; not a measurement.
{"material": "amorphous SiO₂/largely crystalline HfO₂ with an oxide layer of 75% Ba and 25% Dy", "family": "dipole layers between amorphous silica and largely crystalline hafnia", "design": {"dopant": "Ba", "codopant": "Dy", "share": 25}, "added_cations_1e14_per_cm2": {"Ba": 5.44, "Dy": 1.81}, "method": "Learned potentials made this structure. NEP89 quenched the two films, and PET-MAD relaxed them, and then, with every mass set to 25 u, melted the middle of the stack at 5000 K, held it at 3200 K for 4.5 ps, cooled it to 1400 K in 9 ps and then to 100 K, and relaxed it. r²SCAN in our DFT code at 500 eV (PAW, Γ point, dipole correction) then relaxed it for up to 12 steps, towards 0.12 eV/Å. Atoms tagged 0 stayed where the potentials put them, and those tagged 2 moved as one body. The undoped stacks' and crystalline oxides' values were calculated beforehand in our DFT code, with the same PAW files. A threshold shift is the vacuum step of a blank, which is the same stack with a layer of HfO₂, less this stack's. The learned potential is poor for open 4f shells, so it melted Y in place of Dy, and only the DFT relaxation tells the two apart. There Dy is trivalent, with its 4f electrons held in the core, so their levels are left out of the gap.", "check_against_measurements": "This method missed its check: for six elements, differences between mean shifts were 0.32 V off, where 0.25 was allowed and predicting no change gives 0.44. That supports a large change's direction, and not its size. The other quantities are unchecked. No measured shift was compared for Ba. Measured with Dy alone, in other stacks: about −0.25 V from a 1 nm cap, of which an unknown share reached the interface (Van Elshocht et al., Journal of Vacuum Science and Technology B 27, 209, 2009).", "limits": "There is no silicon channel, gate metal or fixed charge, and the layer was put at the interface by hand. The potentials have no explicit long-range electrostatics. PET-MAD's energies favour large dipoles more than r²SCAN's do, so it probably exaggerates differences between layers. The slab's free faces can set its gap. The melt's height is fixed by an assumed volume for each oxide, which the added thickness mostly repeats.", "note": "This is one small glass. Its step scatters from glass to glass by 0.6 to 1.2 V, depending on the layer, so only the mean of many is a prediction. A state's shares are as our DFT code divides it among the atoms, and another division would give other shares.", "caution": "Some of these results are doubtful; see the notes after them.", "zero_of_the_shifts": "The blank only adds HfO₂ to HfO₂, which should shift nothing, yet its vacuum step lies 0.26 ± 0.05 V from that of the stack with no layer, for an unknown cause. So the zero of these shifts is unsure by about that much, and those from the blank were mostly more negative than the measured ones.", "threshold_shift_of_all_cells_V": {"mean": -1.202, "standard_error": 0.08, "cells": 128, "mean_from_the_stack_with_no_layer": -0.937}, "r2SCAN": {"vacuum_step_hafnia_less_silica_eV": -0.686, "slab_gap_eV": 4.374, "highest_filled_state_shares": {"Si": 0.02, "O": 0.95, "Hf": 0.0, "Ba": 0.02, "Dy": 0.01}, "lowest_empty_state_shares": {"Si": 0.0, "O": 0.39, "Hf": 0.6, "Ba": 0.0, "Dy": 0.0}, "threshold_shift_V": -1.246, "largest_force_left_eV_per_angstrom": 0.115, "dopants": {"Ba": {"effective_coordination_number": 5.57, "oxygen_bond_angstrom": 2.728, "share_of_its_oxygens_on_Si": 0.56, "share_of_its_oxygens_on_Hf": 0.44}, "Dy": {"effective_coordination_number": 6.13, "oxygen_bond_angstrom": 2.269, "share_of_its_oxygens_on_Si": 0.33, "share_of_its_oxygens_on_Hf": 0.67}}, "Si_O_Si_bridges": 43, "oxygens_on_one_Si": 10, "O_O_bonds": 0}, "structure_from_the_learned_potentials": {"cell_angstrom": [10.5, 10.5, 30.0], "elements": "Si O O O O Si Si O O O Si O Si O O Si Si O Si Si O O O O O O O Si O O Si O O O O O O O Si O Si Si O O Si O Si O O O O Si O O O O Si O O O Si O O Si O O Si O O Si Si Si O Hf Hf O O O O O O O O Hf O Hf O O O O O Hf O Hf O Hf O O O O O Hf Hf O O Hf Hf O O O O O Hf Hf O O O O Hf Hf O O O O Hf Hf O O O O Hf Hf O O Hf Hf O Hf Hf O O O Hf O O O O Ba O Ba Ba Ba O Ba O Ba Dy O O Dy O", "tags": "00000101101101110010101010110010110000110110010101101101111000011010010022122212111111222121212112212111221211122211112212211211122222211221221111111111111111111", "positions_angstrom": [[2.89, 8.423, 6.06], [7.888, 6.806, 6.408], [8.286, 2.009, 7.386], [9.665, 8.575, 5.912], [4.387, 8.602, 5.484], [2.18, 1.087, 15.894], [6.776, 9.222, 8.941], [4.259, 3.822, 9.733], [7.265, 2.525, 12.919], [8.072, 8.752, 8.077], [9.6, 9.921, 12.556], [10.477, 5.981, 10.803], [1.938, 3.24, 7.127], [7.681, 0.073, 9.509], [8.266, 6.2, 13.639], [8.942, 5.671, 10.253], [1.843, 8.073, 8.601], [3.144, 2.26, 6.647], [8.11, 7.276, 12.508], [1.388, 6.0, 6.601], [8.296, 0.166, 13.178], [4.971, 0.527, 5.894], [1.474, 10.102, 15.939], [1.742, 9.541, 5.702], [8.194, 4.379, 10.949], [8.966, 5.626, 8.596], [8.091, 6.894, 10.899], [7.605, 2.915, 11.364], [0.643, 9.047, 8.06], [0.4, 2.81, 6.822], [9.136, 0.702, 9.944], [2.182, 4.626, 6.364], [4.455, 6.203, 13.397], [8.793, 1.984, 10.84], [7.006, 9.18, 5.649], [5.868, 2.868, 6.339], [1.496, 6.551, 8.133], [10.315, 5.756, 6.304], [3.516, 7.446, 13.165], [6.019, 8.781, 10.287], [8.16, 8.385, 6.483], [6.878, 0.968, 13.42], [6.503, 1.043, 14.949], [10.125, 0.452, 6.432], [8.85, 5.644, 6.972], [2.457, 2.701, 11.312], [0.329, 9.528, 6.522], [1.863, 7.922, 10.204], [4.987, 1.571, 8.398], [2.45, 5.274, 10.677], [4.183, 8.561, 12.092], [9.874, 1.693, 7.404], [9.908, 10.197, 10.966], [5.818, 0.109, 12.415], [2.157, 7.042, 5.624], [6.742, 8.159, 12.748], [5.727, 9.052, 11.879], [1.975, 6.98, 12.542], [9.377, 8.314, 12.687], [5.635, 9.435, 7.814], [4.702, 1.822, 6.805], [6.578, 3.609, 8.7], [3.113, 8.473, 7.677], [1.502, 6.516, 11.032], [0.324, 10.284, 13.481], [1.97, 3.516, 8.711], [2.691, 3.748, 10.141], [10.328, 1.296, 8.888], [8.047, 4.34, 6.508], [5.42, 2.786, 9.421], [7.188, 3.207, 7.23], [5.518, 9.542, 6.201], [3.535, 2.097, 22.688], [0.034, 0.626, 24.081], [1.824, 7.417, 19.225], [7.03, 2.096, 22.693], [5.28, 4.584, 24.458], [5.286, 7.025, 24.509], [7.092, 8.748, 18.792], [5.286, 9.833, 24.454], [7.332, 3.512, 18.811], [4.222, 4.7, 16.005], [8.77, 8.7, 20.788], [3.591, 10.104, 20.46], [5.252, 3.936, 20.773], [8.643, 7.436, 19.014], [0.032, 4.624, 22.501], [0.029, 7.348, 22.696], [0.04, 9.875, 22.497], [10.269, 0.786, 18.697], [1.787, 9.83, 24.452], [2.752, 5.291, 17.096], [3.532, 4.625, 22.502], [3.383, 4.644, 20.352], [0.032, 2.099, 22.695], [7.15, 4.671, 20.343], [3.459, 8.88, 18.843], [3.533, 7.345, 22.698], [8.78, 4.584, 24.457], [1.82, 6.003, 20.771], [7.037, 7.343, 22.69], [9.977, 4.702, 17.051], [5.294, 7.667, 18.884], [1.744, 8.69, 20.867], [1.787, 1.772, 24.504], [3.535, 0.626, 24.079], [8.766, 2.088, 19.286], [8.779, 7.028, 24.516], [5.212, 7.844, 16.938], [3.078, 3.777, 18.496], [8.852, 3.453, 20.903], [3.539, 9.87, 22.498], [7.033, 5.878, 24.085], [8.781, 3.214, 22.983], [5.278, 8.635, 20.802], [2.91, 1.477, 14.509], [8.979, 5.92, 20.277], [6.671, 6.259, 19.232], [7.032, 0.628, 24.084], [8.782, 8.464, 22.981], [8.76, 3.438, 16.285], [1.78, 4.58, 24.457], [8.787, 9.837, 24.449], [1.764, 3.395, 20.79], [0.171, 4.771, 20.372], [1.782, 8.461, 22.981], [8.757, 0.728, 20.781], [10.312, 3.47, 18.732], [5.199, 0.682, 20.167], [5.28, 1.777, 24.511], [5.282, 3.216, 22.983], [5.286, 8.462, 22.982], [1.776, 7.022, 24.51], [7.033, 9.874, 22.5], [0.028, 5.876, 24.086], [7.01, 10.18, 20.263], [1.886, 0.612, 20.232], [1.784, 3.214, 22.981], [3.53, 5.876, 24.088], [8.92, 6.432, 17.225], [8.781, 1.776, 24.51], [7.034, 4.621, 22.502], [10.492, 10.002, 20.315], [0.797, 5.715, 18.575], [0.008, 8.422, 18.902], [1.131, 2.2, 16.441], [3.291, 0.9, 17.145], [9.35, 1.06, 15.813], [7.398, 0.84, 18.571], [5.602, 2.239, 17.269], [6.482, 6.081, 15.45], [3.498, 3.862, 13.578], [3.092, 8.325, 14.437], [2.464, 0.288, 12.298], [6.141, 2.426, 10.803], [0.494, 7.748, 14.95], [3.424, 9.055, 16.517], [2.256, 7.307, 17.109], [1.114, 5.063, 15.925], [1.659, 2.048, 18.621], [3.743, 6.222, 19.048]]}, "structure_after_r2SCAN": {"cell_angstrom": [10.5, 10.5, 30.0], "elements": "Si O O O O Si Si O O O Si O Si O O Si Si O Si Si O O O O O O O Si O O Si O O O O O O O Si O Si Si O O Si O Si O O O O Si O O O O Si O O O Si O O Si O O Si O O Si Si Si O Hf Hf O O O O O O O O Hf O Hf O O O O O Hf O Hf O Hf O O O O O Hf Hf O O Hf Hf O O O O O Hf Hf O O O O Hf Hf O O O O Hf Hf O O O O Hf Hf O O Hf Hf O Hf Hf O O O Hf O O O O Ba O Ba Ba Ba O Ba O Ba Dy O O Dy O", "tags": "00000101101101110010101010110010110000110110010101101101111000011010010022122212111111222121212112212111221211122211112212211211122222211221221111111111111111111", "positions_angstrom": [[2.89, 8.423, 6.06], [7.888, 6.806, 6.408], [8.286, 2.009, 7.386], [9.665, 8.575, 5.912], [4.387, 8.602, 5.484], [2.237, 1.014, 15.742], [6.776, 9.222, 8.941], [4.265, 3.748, 9.791], [7.286, 2.423, 12.908], [8.072, 8.752, 8.077], [9.623, 9.834, 12.473], [10.473, 5.921, 10.787], [1.938, 3.24, 7.127], [7.66, 0.093, 9.479], [8.317, 6.047, 13.507], [8.941, 5.619, 10.244], [1.843, 8.073, 8.601], [3.144, 2.26, 6.647], [8.139, 7.194, 12.462], [1.388, 6.0, 6.601], [8.302, 0.066, 13.058], [4.971, 0.527, 5.894], [1.517, 10.047, 15.816], [1.742, 9.541, 5.702], [8.213, 4.312, 10.927], [8.966, 5.626, 8.596], [8.085, 6.851, 10.848], [7.646, 2.842, 11.369], [0.643, 9.047, 8.06], [0.4, 2.81, 6.822], [9.14, 0.661, 9.926], [2.182, 4.626, 6.364], [4.348, 6.044, 13.341], [8.86, 1.926, 10.868], [7.006, 9.18, 5.649], [5.868, 2.868, 6.339], [1.496, 6.551, 8.133], [10.315, 5.756, 6.304], [3.501, 7.343, 13.087], [6.062, 8.721, 10.273], [8.16, 8.385, 6.483], [6.897, 0.854, 13.368], [6.571, 0.876, 14.905], [10.125, 0.452, 6.432], [8.85, 5.644, 6.972], [2.359, 2.686, 11.297], [0.329, 9.528, 6.522], [1.846, 7.908, 10.198], [4.987, 1.571, 8.398], [2.454, 5.271, 10.623], [4.208, 8.409, 11.997], [9.874, 1.693, 7.404], [9.892, 10.077, 10.871], [5.806, -0.004, 12.394], [2.157, 7.042, 5.624], [6.754, 8.048, 12.739], [5.741, 8.939, 11.864], [1.933, 6.912, 12.514], [9.394, 8.235, 12.656], [5.635, 9.435, 7.814], [4.702, 1.822, 6.805], [6.578, 3.609, 8.7], [3.113, 8.473, 7.677], [1.484, 6.483, 10.999], [0.354, 10.243, 13.367], [1.97, 3.516, 8.711], [2.683, 3.726, 10.148], [10.328, 1.296, 8.888], [8.047, 4.34, 6.508], [5.446, 2.762, 9.436], [7.188, 3.207, 7.23], [5.518, 9.542, 6.201], [3.648, 2.041, 22.449], [0.147, 0.57, 23.842], [1.936, 7.365, 19.014], [7.143, 2.04, 22.453], [5.393, 4.528, 24.218], [5.398, 6.969, 24.269], [7.209, 8.687, 18.533], [5.399, 9.777, 24.215], [7.451, 3.463, 18.568], [4.264, 4.555, 15.851], [8.87, 8.638, 20.539], [3.705, 10.044, 20.227], [5.366, 3.879, 20.532], [8.742, 7.364, 18.787], [0.144, 4.568, 22.261], [0.142, 7.292, 22.456], [0.153, 9.819, 22.257], [10.377, 0.725, 18.476], [1.9, 9.774, 24.212], [2.868, 5.255, 16.963], [3.645, 4.569, 22.263], [3.495, 4.583, 20.134], [0.146, 2.043, 22.455], [7.266, 4.605, 20.103], [3.586, 8.803, 18.625], [3.646, 7.289, 22.459], [8.894, 4.528, 24.217], [1.919, 5.948, 20.552], [7.15, 7.287, 22.45], [10.104, 4.639, 16.809], [5.417, 7.606, 18.647], [1.861, 8.638, 20.634], [1.9, 1.716, 24.265], [3.648, 0.57, 23.84], [8.868, 2.022, 19.061], [8.892, 6.972, 24.276], [5.307, 7.752, 16.706], [3.208, 3.706, 18.299], [8.963, 3.39, 20.665], [3.652, 9.814, 22.258], [7.146, 5.822, 23.846], [8.894, 3.158, 22.744], [5.405, 8.585, 20.559], [2.98, 1.364, 14.356], [9.1, 5.851, 20.03], [6.79, 6.197, 18.995], [7.145, 0.572, 23.844], [8.895, 8.408, 22.741], [8.901, 3.396, 16.019], [1.893, 4.524, 24.217], [8.9, 9.781, 24.209], [1.866, 3.33, 20.546], [0.281, 4.703, 20.142], [1.895, 8.405, 22.741], [8.86, 0.668, 20.556], [10.404, 3.409, 18.493], [5.304, 0.62, 19.894], [5.394, 1.721, 24.271], [5.395, 3.16, 22.744], [5.399, 8.406, 22.742], [1.89, 6.966, 24.271], [7.146, 9.818, 22.26], [0.141, 5.82, 23.847], [7.122, 10.112, 20.02], [1.998, 0.546, 20.004], [1.896, 3.158, 22.741], [3.643, 5.82, 23.848], [9.093, 6.395, 16.994], [8.894, 1.72, 24.271], [7.147, 4.565, 22.262], [10.605, 9.941, 20.082], [0.971, 5.609, 18.336], [0.12, 8.346, 18.682], [1.216, 2.179, 16.224], [3.339, 0.838, 16.996], [9.392, 0.965, 15.671], [7.511, 0.777, 18.332], [5.63, 2.192, 17.114], [6.456, 5.865, 15.209], [2.795, 3.942, 13.694], [3.114, 8.299, 14.308], [2.536, 0.222, 12.184], [6.217, 2.317, 10.758], [0.524, 7.762, 14.943], [3.544, 9.023, 16.334], [2.367, 7.278, 16.914], [1.267, 5.008, 15.692], [1.757, 2.014, 18.431], [3.866, 6.155, 18.838]]}, "notes_on_the_results": {"known_limit": "Where our DFT code holds a lanthanide's 4f shell in the core, it uses pslibrary's PAW files with an added f projector. That projector was set by agreement with VASP, so a repeat in VASP isn't wholly independent. "}, "run_times": ["melt and quench of 2 cells with the learned potential PET-MAD, 64 runs (161 atoms): 2,192 to 5,043 s each on 4 vCPUs (AMD EPYC, Intel Xeon).", "r²SCAN relaxation in our DFT code, 128 runs (161 atoms): 113 to 1,314 s each on 16 vCPUs (AMD EPYC, Intel Xeon).", "HSE06 single point in our DFT code, 4 runs (161 atoms): 537 to 1,134 s each on 16 vCPUs (AMD EPYC, Intel Xeon)."]}